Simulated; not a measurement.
{"formula": "Fe6NiGa2", "space_group": "Immm", "property": "magnetocrystalline anisotropy and orbital moments", "method": {"name": "r²SCAN with spin–orbit coupling, in the projected form, by second variation, summed by tetrahedra, without the spins' canting", "program": "dft", "known_error": "On 20 ferromagnetic metals in our tests, given their measured structures and orders, it had the measured easy direction for 16 and the anisotropy constant within a factor of two for 10, but another order can reverse its sign. r²SCAN has no unique form for spins that can tilt. On 60 random magnets with small cells, in the DFT code but with smearing, older PAW data and coarser k-meshes, the spin–orbit part in its multicollinear form, which we trust less, differed from the projected form's by a median of 21%, and had the other sign for 6."}, "notes": ["The anisotropy is for 0 K, and includes the dipolar energy. We haven't tested the orbital moments against measurements.", "An element's sites are numbered as they come in the structure.", "The remaining notes are on the crystal's structure and ground state.", "r²SCAN puts the magnetic metals Cr, Fe and Co too low in energy beside many of their compounds, so one that has been made can seem unstable, most of all where that element is among its competing phases.", "r²SCAN can give a metal moments that are too large, or that the real one lacks, and can choose the wrong order."], "caution": "Some of these results are doubtful; see the notes after them.", "values": {"anisotropy_constant_MJ_per_m3": 0.036, "anisotropy_energy_meV_per_magnetic_atom": 0.0035, "easy_axis": "a", "hard_axis": "c", "direction_is_clear_of_the_k_point_error": false, "spin_magnetisation_T": 1.75, "orbital_moments_μB": {"spins along a": {"Fe1": 0.056, "Fe2": 0.056, "Ni": 0.055, "Ga": -0.002}, "spins along b": {"Fe1": 0.054, "Fe2": 0.057, "Ni": 0.055, "Ga": -0.001}}}, "structure": {"cell": {"a": 2.865, "b": 8.264, "c": 9.229}, "sites": [["Fe", "4g", 0, 0.3342, 0], ["Fe", "8l", 0, 0.325, 0.342], ["Ni", "2a", 0, 0, 0], ["Ga", "4i", 0, 0, 0.3239]], "relaxed_in": "r²SCAN", "starting_structure": "a calculated one from the Alexandria database"}, "ground_state": {"method": "r²SCAN", "program": "dft", "energy_above_hull_meV_per_atom": 94, "magnetic_order": "ferromagnetic"}, "notes_on_the_results": {"notes": ["Spin–orbit coupling is added to the collinear state by second variation. In r²SCAN the spin moments within atomic spheres are Fe1 2.59, Fe2 2.79, Ni 0.91, Ga −0.10 μB. The magnetic atoms are taken to be those of Fe1, Fe2 and Ni.", "The easiest direction comes out as a. Spins along b cost 0.0035 meV per magnetic atom more, and along c, the hardest, 0.0484. The barrier between the first two is K = 0.036 MJ/m³, to within about 0.023 from the k-points and how they are summed. K is too near its error, so which direction is easier isn't settled.", "In meV per magnetic atom, the energy along b less that along a is made of −0.0180 from spin–orbit coupling in second variation with smearing, +0.0037 from removing the smearing and +0.0178 from the dipolar fields between the atoms (without a sample's shape). Half the change in each element's spin–orbit energy is Fe −0.0333, Ni +0.0281, Ga −0.0126. That splits what two elements cause together equally between them, and would add up to the first part if second order were exact.", "Orbital moments are means over a site's atoms, projected on orthogonalised (Löwdin) atomic orbitals, in second variation, and positive where parallel to the atom's spin.", "The anisotropy field 2|K|/M would be 0.051 T and the hardness 0.12, but no field, magnetic hardness or energy product is given as a value, since K's sign isn't settled.", "The elements' parts nearly cancel, so second variation may be far off a self-consistent result.", "The dipolar part is summed over the spin density of the run without spin–orbit coupling. It leaves out each atom's field on itself, taking an atom to be all the points that lie nearest to it. With touching spheres as the atoms, it would be +0.0172 meV per magnetic atom, in place of +0.0178.", "In its projected form, r²SCAN sees the spin density only along the direction that is being tested, so a tilt of the spins away from that direction has no exchange field. Symmetry lets the spins cant when they lie along some of these directions. The projected form leaves out the energy of that canting, which can exceed the whole anisotropy, and reverse its sign.", "The finest k-mesh has 3,000 points. The directions' energies are summed on it by tetrahedra, which have no smearing but converge more slowly with the k-mesh. The density, the spin and orbital moments and the elements' shares have a Gaussian smearing of 0.1 eV. The PAW data and the cutoff, of 561 eV, are the defaults of the DFT code."]}, "run_times": {"this_property": ["r²SCAN single point (9 atoms, 375 k-points, spin-polarised): 86 s on 4 vCPUs (Intel Xeon).", "NumPy and SciPy, dipolar sum over the spin density: 11 s on 4 vCPUs (Intel Xeon).", "r²SCAN single point with force-theorem magnetic anisotropy, continued from the converged state (9 atoms, 375 k-points, 3,000-point k-mesh for the non-self-consistent bands, spin-polarised): 12 min on 4 vCPUs (Intel Xeon).", "Together these used 56 vCPU-minutes."]}}